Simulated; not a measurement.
{"formula": "Y3GaS6", "space_group": "Cmc2_1", "property": "point defect", "of": {"defect": "V on Ga's site"}, "method": {"name": "r²SCAN supercell at one k-point, searched from several starting structures in PBEsol, corrected for its size, and set against HSE06's band edges", "program": "VASP 6.6.1, with our DFT code for the band edges and the permittivity, and pydefect 0.10.1 for the correction", "known_error": "Twenty-nine levels of Ti to Cu, nearly all in tetrahedral semiconductors, were 0.2 eV from measured ones on average, but both in gaps of over 3.5 eV were 0.8 too high; formation energies were 0.5 eV off for Schottky and Frenkel pairs, nearly all in halides, and a like calculation of neutral oxygen vacancies was 0.8 eV off."}, "notes": ["Charges from +2 to −4 were calculated, in a supercell of 60 atoms whose images lie 10.7 Å apart. There, at one mean-value k-point, away from Γ, VASP relaxed 38 defect structures with PBEsol, and then, with r²SCAN, the best at each charge that the defect held. A relaxation stops, often at its first step in the second functional, once it is predicted to gain under 4 meV more in the first or 8 meV in the second, and that gain is counted. One that runs out of steps may have up to 50 meV left. The size correction (after Kumagai and Oba) uses a static permittivity of 12.3 to 13.3 by axis.", "Where V has a partly filled d or f shell, its levels are less sure, since r²SCAN misplaces such a shell.", "The remaining notes are on the crystal's structure and ground state.", "The gap in r²SCAN is typically 20 to 30% too narrow, by our tests."], "caution": "Some of these results are doubtful; see the notes after them.", "values": {"host_band_gap_eV": 3.1, "stable_charges": [2, 1, 0, -1], "transition_levels": [{"charges": "+2/+1", "above_valence_band_eV": 0.73, "below_conduction_band_eV": 2.36}, {"charges": "+1/0", "above_valence_band_eV": 1.09, "below_conduction_band_eV": 2.0}, {"charges": "0/-1", "above_valence_band_eV": 2.35, "below_conduction_band_eV": 0.75}], "formation_energy_with_fermi_level_at_valence_band_top_eV": {"+2": -0.99, "+1": -0.26, "0": 0.83, "-1": 3.18, "-2": 6.36, "-3": 9.81}, "formation_energy_with_fermi_level_in_mid_gap_eV": 0.83, "growth_for_these_energies": {"favours_the_defect": "most", "chemical_potentials_from_elements_at_0_K_eV": {"V": -2.48, "Ga": -1.47}, "in_equilibrium_with": ["solid Y₂S₃ (structure by analogy)", "solid V₃S₄ from the Materials Project", "solid GaV₄S₈ from the Materials Project"]}, "unpaired_electrons": {"+2": 0, "+1": 1, "0": 2, "-1": 3}, "capture_of_a_carrier": {"charge_before": 1, "captures": "electron", "zero_phonon_line_eV": 2.0, "relaxation_energy_eV": 0.5, "mean_phonon_energy_meV": 36, "huang_rhys_factor": 13.8, "classical_barrier_to_nonradiative_capture_eV": 1.12, "emission_peak_if_radiative_eV": 1.5, "emission_width_at_300_K_eV": 0.41}}, "structure": {"cell": {"a": 10.694, "b": 13.287, "c": 6.451}, "sites": [["Y", "4a", 0, 0.0984, 0], ["Y", "8b", 0.185, 0.4002, 0.0875], ["Ga", "4a", 0, 0.2996, 0.6251], ["S", "4a", 0, 0.2832, 0.2758], ["S", "4a", 0, 0.459, 0.7691], ["S", "8b", 0.1626, 0.03, 0.2928], ["S", "8b", 0.1647, 0.2331, 0.8025]], "relaxed_in": "r²SCAN", "starting_structure": "a calculated one from the Materials Project"}, "ground_state": {"method": "r²SCAN", "program": "our DFT code", "energy_above_hull_meV_per_atom": 0, "magnetic_order": "none"}, "notes_on_the_results": {"notes": ["Aligned by the mean electrostatic potential, HSE06's valence-band top lies 0.39 eV below r²SCAN's, and its conduction-band bottom 0.19 eV above r²SCAN's, whose gap is 2.52 eV with the supercell's settings. Unless it is said below, a deep level stays put while those edges move, so its depth changes by that edge's shift.", "At a charge of +2, it has 4 S at 2.13 to 2.18 Å, where Ga had 4 S at 2.26 to 2.31 Å. At a charge of +1, with one unpaired electron and 86% of the atoms' spin on one V, it has 4 S at 2.21 to 2.25 Å, where Ga had 4 S at 2.26 to 2.31 Å. At a charge of 0, with two unpaired electrons and 92% of the atoms' spin on one V, it has 4 S at 2.29 to 2.33 Å, where Ga had 4 S at 2.26 to 2.31 Å. At a charge of −1, with three unpaired electrons and 90% of the atoms' spin on one V, it has 4 S at 2.38 Å, where Ga had 4 S at 2.26 to 2.31 Å.", "At a charge of +1 the defect can capture an electron from the conduction-band bottom, which frees 2.00 eV. The atoms then move, by 2.2 amu^½ Å in mass-weighted distance, and give 0.50 eV to phonons, so the emission peaks at 1.50 eV. Of that relaxation, 0.15 eV is the correction for the cell's size, mostly for the ions' polarisation beyond it. The motion and its forces are only those within the cell. By the forces that set off that motion, the phonons' mean energy is 36 meV, and so the Huang–Rhys factor is 14. That makes the band 0.32 eV wide at half its height in the cold, and 0.41 eV at 300 K. The two states' parabolas cross 1.1 eV up, which is the classical barrier to capture without light. Any error in HSE06's gap passes into these energies. Stiff modes rule the phonons' mean energy, so the Huang–Rhys factor is a lower bound. This isn't the light of a transition within V's own d or f shells, which wasn't calculated. In our tests in GaN, this method's emission peaks were 0.15 to 0.9 eV too low.", "With the Fermi level at the valence-band top, the formation energy is 14.85 eV at a charge of −4. By these runs that charge is never stable, and in a larger cell the defect may not keep it.", "With the Fermi level less than 0.50 eV above the valence-band top its energy is below zero, so it would form until it had pushed the Fermi level back.", "Only the nearest neighbours are listed, so longer bonds may be left out. HSE06 often makes so wide a gap too narrow, by a few tenths of an eV or, in the widest, by over 2 eV, so levels may lie further from one edge or both than is given, and one just inside the true gap may be missed. The edges' error also passes into the formation energies of charged states, and of those with a shallow or localised carrier."]}, "run_times": {"this_property": ["Our DFT code, r²SCAN single point (20 atoms, 24 k-points): 18 s on 4 vCPUs (AMD EPYC).", "Our DFT code, HSE06 single point with band energies (20 atoms, 36 k-points, bands at 3 k-points): 2.4 min on 32 vCPUs (AMD EPYC).", "Our DFT code, r²SCAN single point with band energies (20 atoms, 54 k-points, bands at 4 k-points): 39 s on 4 vCPUs (AMD EPYC).", "Our DFT code, r²SCAN DFPT Γ-point phonons, permittivity and Born charges with their ground state (20 atoms, 48 k-points, further k-points of its own for the field's response): 91 s on 16 vCPUs (AMD EPYC).", "pydefect, finite-size charge corrections, 39 runs: 2 to 3 s each on 4 vCPUs, summing to 82 s.", "Its runs, timed or not, include those on the perfect crystal, and any on an element, but not those behind its hull of competing phases."]}}